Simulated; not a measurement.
{"formula": "ZnSeO3", "space_group": "Pnma", "property": "point defect", "of": {"defect": "Pm on Zn's site"}, "method": {"name": "HSE06 supercell at one k-point, with the atoms held where r²SCAN left them after a search in PBEsol, and corrected for its size, with the 4f electrons of Pm held in the core, as many as Pm³⁺ has", "program": "VASP 6.6.1, with our DFT code for the band gap and the permittivities, and pydefect 0.10.1 for the correction", "known_error": "This sort of defect wasn't checked systematically, but donors' levels deeper than 0.1 eV were 0.3 eV from measured ones on average, and anion vacancies' 0.5 eV; any level at which the 4f shell of Pm gains or loses an electron is missing, and so is any charge that needs one."}, "notes": ["Charges from +1 to −1 were calculated, in a supercell of 80 atoms whose images lie 10.1 Å apart. There, at one mean-value k-point, away from Γ, VASP relaxed twelve defect structures with PBEsol, and then, with r²SCAN, the best at each charge that the defect held. A relaxation stops, often at its first step in the second functional, once it is predicted to gain under 4 meV more in the first or 8 meV in the second, and that gain is counted. One that runs out of steps may have up to 50 meV left. The size correction (after Kumagai and Oba) uses a static permittivity of 10 to 21 by axis.", "The 4f electrons of Pm are held in the core, so any band edge, level or trapping that they would bring is left out.", "This Pm has its usual valence at a charge of +1, so at −1 the last electrons may be trapped on the host's atoms beside it. Only the nearest neighbours are listed, so longer bonds may be left out.", "The remaining notes are on the crystal's structure and ground state.", "A real form can lie above another if it is made at high pressure or temperature. DFT can also misrank two forms, as r²SCAN puts rutile above anatase, and hcp Co above bcc.", "The gap in r²SCAN is typically 20 to 30% too narrow, by our tests."], "caution": "Some of these results are doubtful; see the notes after them.", "structure": {"cell": {"a": 5.929, "b": 7.661, "c": 5.046}, "sites": [["Zn", "4a", 0, 0, 0], ["Se", "4c", 0.0271, 0.25, 0.484], ["O", "4c", 0.0743, 0.25, 0.8203], ["O", "8d", 0.1878, 0.0777, 0.3679]], "relaxed_in": "r²SCAN", "starting_structure": "a calculated one from the Materials Project"}, "values": {"host_band_gap_eV": 5.18, "stable_charges": [1, -1], "transition_levels": [{"charges": "+1/-1", "above_valence_band_eV": 3.33, "below_conduction_band_eV": 1.85}]}, "ground_state": {"method": "r²SCAN", "program": "our DFT code", "energy_above_hull_meV_per_atom": 44, "magnetic_order": "none"}, "notes_on_the_results": {"notes": ["VASP then ran HSE06 on three of the defect's structures and on the perfect cell, with the atoms held. Those are the states that were stable in r²SCAN or might become so, and the hybrid hasn't tested any other charge. The valence-band top is the perfect cell's highest level, moved by r²SCAN's step from its k-point to the true top, and the gap of 5.2 eV is HSE06's by our DFT code.", "As the Fermi level rises through the gap, the defect's charge goes from +1 to −1. (+1/−1) lies 3.33 eV above the valence-band top and 1.85 eV below the conduction-band bottom. It takes more than one electron at once (negative U), and there the charge 0 lies 0.79 eV higher.", "Counting from the valence-band top, the study from r²SCAN's energies, in the same gap, has (+1/−1) at 3.21 eV.", "At a charge of +1, it has 6 O at 2.31 to 2.37 Å, where Zn had 6 O at 2.06 to 2.25 Å. At a charge of −1, it has 6 O at 2.17 to 2.50 Å, where Zn had 6 O at 2.06 to 2.25 Å, and lies 0.3 Å off the site, and one O atom has moved 1.1 Å towards the defect's site.", "At a charge of −1, HSE06 leaves a force of 0.8 eV/Å, net of any in the perfect cell, on an atom, so that state might gain up to some tenths of an eV by relaxing.", "HSE06 often makes so wide a gap too narrow, by a few tenths of an eV or, in the widest, by over 2 eV, so levels may lie further from one edge or both than is given, and one just inside the true gap may be missed.", "The remaining notes are on the crystal's structure and ground state.", "The crystal lies 44 meV per atom above another structure of this formula, a measured one (COD 9017370) in space group Pbca."]}, "run_times": {"this_property": ["Our DFT code, r²SCAN single point (20 atoms, 54 k-points): 9 s on 4 vCPUs (Intel Xeon 6975P-C).", "Our DFT code, HSE06 single point with band energies (20 atoms, 24 k-points, bands at 3 k-points): 77 s on 16 vCPUs (Intel Xeon).", "Our DFT code, r²SCAN single point with band energies (20 atoms, 96 k-points, bands at 4 k-points): 12 s on 4 vCPUs (Intel Xeon).", "Our DFT code, r²SCAN DFPT Γ-point phonons, permittivity and Born charges with their ground state (20 atoms, 54 k-points, further k-points of its own for the field's response): 56 s on 16 vCPUs (AMD EPYC).", "pydefect, finite-size charge corrections, 13 runs: 2 to 3 s each on 4 vCPUs (AMD EPYC), summing to 30 s.", "Its runs, timed or not, include those on the perfect crystal, and the semilocal search for the defect's structures."]}}